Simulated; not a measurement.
{"formula": "Ba5HfN4F2", "space_group": "Amm2", "property": "Pockels effect", "method": {"name": "r²SCAN perturbation theory for χ⁽²⁾, the Raman tensors, the Born charges and the vibrations at Γ, in a clamped cell at 0 K and at low optical frequency", "program": "The DFT code, with our own scripts for combining those by Veithen, Gonze and Ghosez's formula", "known_error": "In our tests on three crystals whose gaps in r²SCAN are under 1.5 eV, CdSe's r was 0.9 times the measured one, GaAs's 1.4 times, and CuCl's had the wrong sign."}, "notes": ["r is in Voigt's notation, with x, y and z along a, b and c. Symmetry gives the entries that aren't listed, and all change sign in the inverted crystal.", "Each largest value is over all polarisations of the light and directions of the field. The field's sense, which isn't given, is the one that makes r positive, and its parts' signs follow that.", "A field E changes the refractive index n by −n³rE/2.", "A direction in square brackets is a lattice vector's.", "The values leave out spin–orbit coupling.", "The remaining notes are on the crystal's structure and ground state.", "The gap in r²SCAN is typically 20 to 30% too narrow, by our tests."], "values": {"largest_r_pm_per_V": 12.9, "largest_n3r_pm_per_V": 166, "largest_n3r_over_the_permittivity_along_the_field_pm_per_V": 10.4, "of_the_largest_r": {"light_polarised": "at θ = 52° from z and φ = 90° from x", "field": "at θ = 69° from z and φ = 90° from x", "electrons_part_pm_per_V": 6.93, "ions_part_pm_per_V": 6.01, "clamped_permittivity_along_the_field": 16.2, "vibrations_that_give_most": [{"frequency_cm-1": 287, "part_pm_per_V": 2.2, "kinetic_energy": "85% on N and 14% on Hf"}, {"frequency_cm-1": 138, "part_pm_per_V": 1.55, "kinetic_energy": "49% on Ba, 40% on Hf and 11% on N"}]}, "of_the_largest_n3r_over_the_permittivity": {"light_polarised": "along [011]", "field": "at θ = 53° from z and φ = 90° from x", "refractive_index": 2.351, "r_pm_per_V": 12.6, "electrons_part_pm_per_V": 6.93, "ions_part_pm_per_V": 5.72, "clamped_permittivity_along_the_field": 15.8, "vibrations_that_give_most": [{"frequency_cm-1": 287, "part_pm_per_V": 1.72, "kinetic_energy": "85% on N and 14% on Hf"}, {"frequency_cm-1": 135, "part_pm_per_V": 1.69, "kinetic_energy": "49% on Ba and 42% on Hf"}]}, "r_pm_per_V": {"r42": 12.4, "r23": 10.4, "r51": -6.75, "r33": -4.25, "r13": -3.97}, "electrons_parts_pm_per_V": {"r42": 6.26, "r23": 5.76, "r51": -3.34, "r33": -0.29, "r13": -3.26}, "ions_parts_pm_per_V": {"r42": 6.11, "r23": 4.63, "r51": -3.41, "r33": -3.96, "r13": -0.71}, "refractive_indices_for_light_polarised": {"along a": 2.309, "along b": 2.378, "along c": 2.281}}, "structure": {"cell": {"a": 7.793, "b": 10.548, "c": 6.421}, "sites": [["Ba", "2a", 0, 0, 0], ["Ba", "8f", 0.2791, 0.1803, 0.4905], ["Hf", "2b", 0.5, 0, 0.0134], ["N", "4c", 0.2825, 0, 0.2024], ["N", "4e", 0.5, 0.1596, 0.8236], ["F", "4d", 0, 0.2124, 0.7636]], "relaxed_in": "r²SCAN", "starting_structure": "a calculated one from the Alexandria database"}, "ground_state": {"method": "r²SCAN", "program": "dft", "energy_above_hull_meV_per_atom": 36, "magnetic_order": "none"}, "notes_on_the_results": {"notes": ["The electrons' response keeps r²SCAN's own gap, which is about 1.2 eV on its k-mesh, though a mesh can miss the band edges. The cell is clamped, as above its acoustic resonances, so the part that a piezoelectric strain adds is left out.", "The product n³r is largest for about the same light and field as r."]}, "run_times": {"this_property": ["r²SCAN DFPT Raman tensors and χ⁽²⁾ with their ground state (12 atoms, 48 k-points, 180-point k-mesh for the density and further k-points of its own for the field's response): 3.9 min on 16 vCPUs (Intel Xeon).", "r²SCAN DFPT Γ-point phonons, permittivity and Born charges with their ground state (12 atoms, 96 k-points, further k-points of its own for the field's response): 49 s on 16 vCPUs (AMD EPYC).", "Together these used 75 vCPU-minutes."]}}